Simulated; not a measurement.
{"formula": "Lu3Ru2Cu", "space_group": "P4/mmm", "property": "electric field gradients and quadrupole couplings", "method": {"name": "r²SCAN", "program": "dft", "known_error": "In our tests on 74 crystals, 83 quadrupole couplings of various elements lay typically 10% from the measured ones, and within 25% four times in five, though small ones can be far off."}, "notes": ["The gradients are for atoms at rest. Vzz is the tensor's principal value of largest size. A coupling is the size of eQVzz/h, for the isotope's tabulated quadrupole moment Q (Stone, IAEA, INDC(NDS)-0833, 2021). A site's number counts its element's sites in the structure's order.", "Spin–orbit coupling is left out, which can move the gradients at and beside Lu. In our tests it moved some heavy elements' by next to nothing, and Bi's in Bi₂Se₃ by over half."], "caution": "Some of these results are doubtful; see the notes after them.", "values": {"sites": {"Lu1": {"Vzz_1e21_V_per_m2": -2.35, "asymmetry": 0.0, "isotope": "175Lu", "quadrupole_coupling_size_MHz": 199, "highest_NQR_line_MHz": 42.6}, "Lu2": {"Vzz_1e21_V_per_m2": 9.02, "asymmetry": 0.0, "isotope": "175Lu", "quadrupole_coupling_size_MHz": 761, "highest_NQR_line_MHz": 163}, "Ru": {"Vzz_1e21_V_per_m2": 2.94, "asymmetry": 0.0, "isotope": "101Ru", "quadrupole_coupling_size_MHz": 32.7, "highest_NQR_line_MHz": 9.82}, "Cu": {"Vzz_1e21_V_per_m2": -3.11, "asymmetry": 0.0, "Vzz_axis": "along c (towards a neighbouring Ru)", "isotope": "63Cu", "quadrupole_coupling_size_MHz": 16.5, "highest_NQR_line_MHz": 8.26}}}, "structure": {"cell": {"a": 3.345, "c": 9.935}, "sites": [["Lu", "1a", 0, 0, 0], ["Lu", "2g", 0, 0, 0.3256], ["Ru", "2h", 0.5, 0.5, 0.1712], ["Cu", "1d", 0.5, 0.5, 0.5]], "relaxed_in": "r²SCAN", "starting_structure": "a calculated one from the Open Quantum Materials Database"}, "ground_state": {"method": "r²SCAN", "program": "dft", "energy_above_hull_meV_per_atom": 8, "magnetic_order": "none"}, "notes_on_the_results": {"notes": ["By Löwdin's projections, Cu's d orbitals hold 9.69 electrons, and dxy + dx²−y² − (dxz + dyz)/2 − dz² is +0.01, with z along the axis of Vzz. These counts move charge from anions to cations, so they compare only between sites with like neighbours, and to about 0.03 electron. A positive imbalance makes Vzz more positive, but uneven p orbitals, which aren't counted, often outweigh it.", "At Lu1, Lu2 and Ru, a coarser mesh of k-points may change the gradient by up to a quarter, or by 0.04 × 10²¹ V/m² where it is small."]}, "run_times": {"this_property": ["r²SCAN single point with electric field gradients (6 atoms, 3,468 k-points): 10 s on 16 vCPUs (AMD EPYC).", "r²SCAN single point with electric field gradients (6 atoms, 1,800 k-points): 68 s on 4 vCPUs (Intel Xeon).", "r²SCAN single point (6 atoms, 768 k-points): 46 s on 4 vCPUs (Intel Xeon).", "Together these used 10 vCPU-minutes."]}}